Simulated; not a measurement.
{"formula": "BaCaZnP2", "space_group": "Cmc2_1", "property": "relaxed structure and formation energy", "method": {"name": "r²SCAN+rVV10", "program": "dft"}, "notes": ["A learned potential took the relaxation's first steps, and DFT finished it. No distortion of lower symmetry was looked for, except any that an order of spins or orbitals brings, so the crystal may be unstable against one.", "The hull is built from a list of measured and predicted phases of these elements, in the same method. Most of those were relaxed by a learned potential and then loosely by DFT, which in a few left the potential's cell as it was.", "A label such as P1 counts that element's sites, in the structure's order.", "The formation energy is relative to bcc Ba, fcc Ca, hcp Zn and black P (measured enthalpies usually start from red P or else from white P, which lies higher)."], "caution": "Some of these results are doubtful; see the notes after them.", "values": {"formation_energy_eV_per_atom": -1.078, "energy_above_hull_meV_per_atom": 91, "cohesive_energy_eV_per_atom": 3.72, "band_gap_eV": 0.22, "gap_is_direct": false, "least_direct_gap_eV": 0.93, "density_g_per_cm3": 3.83, "volume_Å3_per_atom": 26.41, "magnetic_order": "none", "dimensions_of_bonding": 3, "is_polar": true, "nearest_neighbours_Å": {"Zn–P": 2.34, "Ca–P": 2.93, "Ba–P": 3.19}, "neighbours": {"Ba": "5 P (1 at 3.19, 2 at 3.22 and 2 at 3.24 Å) [BaP₅ square pyramid; 1 more P at 3.87 Å]", "Ca": "5 P (2 at 2.93, 2 at 2.96 and 1 at 3.02 Å) [distorted CaP₅ square pyramid]", "Zn": "3 P (1 at 2.34 and 2 at 2.37 Å) [ZnP₃ trigonal plane]", "P1": "2 Zn at 2.37 Å (119° apart), 3 Ca (2 at 2.96 and 1 at 3.02 Å) and 1 Ba at 3.19 Å", "P2": "1 Zn at 2.34 Å, 2 Ca at 2.93 Å and 4 Ba (2 at 3.22 and 2 at 3.24 Å)"}, "shortest_distances_of_other_pairs_Å": {"Ca–Zn": 3.16, "Ba–Zn": 3.51, "Ba–Ca": 3.9}, "lowest_mixture_of_other_formulas": [{"formula": "Ba2ZnP2", "space_group": "Ibam", "share_of_atoms": 0.5, "formation_energy_eV_per_atom": -1.114, "structure_is_by_analogy": true}, {"formula": "Ca2ZnP2", "space_group": "Cmc2_1", "share_of_atoms": 0.5, "formation_energy_eV_per_atom": -1.161, "structure_is_by_analogy": true}], "energy_above_that_mixture_meV_per_atom": 59}, "structure": {"cell": {"a": 4.092, "b": 16.734, "c": 7.714}, "sites": [["Ba", "4a", 0, 0.0346, 0], ["Ca", "4a", 0, 0.2097, 0.3336], ["Zn", "4a", 0, 0.3695, 0.094], ["P", "4a", 0, 0.174, 0.717], ["P", "4a", 0, 0.4152, 0.8068]], "relaxed_in": "r²SCAN+rVV10", "before_relaxation": {"source": "a calculated one from the Open Quantum Materials Database", "space_group": "Cmc2_1", "cell": {"a": 4.12, "b": 16.795, "c": 7.788}, "sites": [["Ba", "4a", 0, 0.0358, 0], ["Ca", "4a", 0, 0.2093, 0.3394], ["Zn", "4a", 0, 0.3704, 0.0976], ["P", "4a", 0, 0.1755, 0.7192], ["P", "4a", 0, 0.4154, 0.8089]]}}, "notes_on_the_results": {"notes": ["With a gap as narrow as this crystal's, r²SCAN+rVV10 can put the wrong valley lowest, as it does in Ge.", "Through its 5 P, Ba shares edges with 4 Ba and 2 Ca, and corners with 4 Ba (Ba–P–Ba 125°), 7 Ca and 6 Zn. Through its 5 P, Ca shares edges with 2 Ba, 2 Ca and 3 Zn, and corners with 7 Ba, 4 Ca (Ca–P–Ca 100°) and 2 Zn. Through its 3 P, Zn shares edges with 3 Ca, and corners with 6 Ba, 2 Ca and 2 Zn (Zn–P–Zn 119°).", "The crystal lies 91 meV per atom above another structure of this formula, one from OQMD in space group Cmc2_1 too but with its atoms arranged differently. That structure has a formation energy of −1.169 eV per atom and 24.5 Å³ per atom, and is listed with 10 atoms in its primitive cell. On its own mesh of k-points, that structure's gap is 0.9 eV in r²SCAN+rVV10 (a full calculation, which looks between those k-points, may find it up to 1 eV narrower, or closed).", "No moments survive from a start with parallel spins.", "The band gap is indirect, from Γ to a point near k = (0.46, 0.97, 0). The least direct gap lies at Γ. Here k is in the reciprocal axes of the conventional cell.", "In r²SCAN+rVV10, a gap as narrow as this crystal's is often half the real one, or less."], "on_the_method": {"known_error": "On compounds with a large volume per atom in our tests, it missed measured formation enthalpies by 0.06 eV per atom and volumes by 1.7% on average. Its competing phases and elements may have used any of our builds. Put on one zero, their energies agreed within 0.13 meV per atom in nine of ten, but about one magnetic run in fifty ended in another state."}}, "run_times": {"relaxation_and_ground_state": ["The learned potential PET-MAD, first guess at the structure, which DFT may not use (10 atoms): 14 s on 4 vCPUs (AMD EPYC).", "r²SCAN+rVV10 single point, 5 runs (10 atoms): from 11 s (48 k-points, light settings) to 20 s (40 k-points, spin-polarised) on 4 vCPUs (AMD EPYC), summing to 82 s.", "r²SCAN+rVV10 relaxation (10 atoms, 80 k-points, 5 steps): 11 s on 16 vCPUs (AMD EPYC).", "r²SCAN+rVV10 single point with band energies (10 atoms, 80 k-points, bands at 98 k-points): 11 s on 16 vCPUs (AMD EPYC).", "r²SCAN+rVV10 single point with band energies (10 atoms, 80 k-points, bands at 10 k-points): 15 s on 4 vCPUs (AMD EPYC).", "Together these used 13 vCPU-minutes."]}}